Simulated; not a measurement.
{"formula": "Ba4CuAg3", "space_group": "Pmm2", "property": "orbital make-up of the electronic states", "method": {"name": "r²SCAN, with Löwdin's projections of the states", "program": "our DFT code", "known_error": "In our tests on 61 crystals, our DFT code and VASP agreed within 0.05 eV on a centre and 1 point on a share nine times in ten, but another choice of orbitals often changes a share by 10 to 60% of itself, and typically moves a centre by 0.1 eV, or by 0.3 for an early metal's d and 0.7 for a metal's p."}, "notes": ["Our DFT code projects the states on free atoms' orbitals, made orthogonal by Löwdin's method, and our own script averages over energy, so counts and shares are approximate.", "A shell's centre is the mean energy of the middle 80% of its filled states, over all its element's atoms, and its marks are the means around their 10% and 90% points. Its count includes its share of the bonds, so a formally empty shell has one too.", "Energies are from the Fermi level, and states are counted down to −12 eV, or −17 for Ba 5p. A shell may have gaps between its marks, so its centre is a mean and needn't be a level. Weight in a distant band can pull a mark far out, and the centre too.", "Densities of states are of both spins, and are converged to about 5%, except beside narrow peaks and in dips. Those at the Fermi level are averaged over about 0.1 eV, so beside a steep edge they take in its tail.", "The rest of the states lies in shells that aren't named, such as most elements' outer s, or in no orbital, as between the atoms. Most metals' empty p shells aren't projected on, so their neighbours' counts and shares take in part of that weight.", "The empty d shell of Ba is projected on for the shares, and not for the counts.", "The d shell of Ba is wide enough to take in part of the neighbours' states, so its weight at the Fermi level can be too high.", "These states are calculated without spin–orbit coupling, which would split Ba 5p."], "values": {"filled_shells": {"Ba 5p": {"electrons_per_atom": 6.0, "centre_eV": -14.46, "lower_mark_eV": -14.7, "upper_mark_eV": -14.3}, "Cu 3d": {"electrons_per_atom": 9.9, "centre_eV": -2.67, "lower_mark_eV": -2.9, "upper_mark_eV": -2.5}, "Ag 4d": {"electrons_per_atom": 9.9, "centre_eV": -5.01, "lower_mark_eV": -5.4, "upper_mark_eV": -4.5}}, "states_at_the_fermi_level_per_eV_per_atom": 0.75, "mean_states_per_eV_per_atom_in_ranges_from_the_fermi_level": {"−1.5 to 0 eV": 0.36, "−0.3 to 0 eV": 0.69, "0 to 0.3 eV": 0.8, "0 to 1.5 eV": 1.24}, "shares_at_the_fermi_level_percent": {"Ba 5d": 65, "Ag 4d": 1, "Cu 3d": 1, "the rest": 32}, "states_at_the_fermi_level_per_eV_per_atom_of_its_element": {"Ba 5d": 0.98, "Cu 3d": 0.054, "Ag 4d": 0.029}}, "structure": {"cell": {"a": 4.672, "b": 4.855, "c": 12.524}, "sites": [["Ba", "1a", 0, 0, 0], ["Ba", "1b", 0, 0.5, 0.2812], ["Ba", "1c", 0.5, 0, 0.5096], ["Ba", "1d", 0.5, 0.5, 0.7787], ["Cu", "1a", 0, 0, 0.6986], ["Ag", "1b", 0, 0.5, 0.5861], ["Ag", "1c", 0.5, 0, 0.2072], ["Ag", "1d", 0.5, 0.5, 0.075]], "relaxed_in": "r²SCAN", "starting_structure": "a calculated one from the Alexandria database"}, "ground_state": {"method": "r²SCAN", "program": "our DFT code", "energy_above_hull_meV_per_atom": 29, "magnetic_order": "none"}, "notes_on_the_results": {"notes": ["Within 1.5 eV of the Fermi level the density of states, per eV and atom and averaged over about 0.1 eV, is highest (1.94) at +1.05 eV. Within 1.5 eV of the Fermi level it is lowest (0.055) at −1.20 eV."]}, "run_times": {"this_property": ["Our DFT code, r²SCAN single point with density of states, 2 runs (8 atoms, 192 k-points, 1,176-point k-mesh for the density of states): 59 s each on 16 vCPUs (AMD EPYC).", "Of these, the runs added for the analysis of the shells (methods run: r²SCAN) used 16 vCPU-minutes.", "Of these, the runs added for the analysis of the Fermi level (methods run: r²SCAN) used 16 vCPU-minutes.", "A calculation may also rest on runs that weren't added for it."]}}